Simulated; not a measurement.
{"formula": "ZnMnIn4Se8", "space_group": "P-4", "property": "magnetic ordering temperature, exchange couplings and magnons", "method": {"name": "r²SCAN+rVV10 fit to collinear orders' energies, with a classical Monte Carlo", "program": "The DFT code and UppASD 6.0.2", "known_error": "On insulators in our tests, it came within a quarter of the measured ordering temperature for 8 of 17, and was mostly too high."}, "notes": ["The couplings are from the energies of collinear orders, with the relaxed crystal held. 10 runs were made, in cells of up to 28 atoms. The k-meshes have 12 to 18 points.", "The Curie–Weiss temperature is much rougher than an ordering temperature, and can have the wrong sign where couplings compete.", "A coupling's neighbours are the number of such pairs that an atom of its first site has, on average.", "With the same couplings, quantum spins S would have mean-field and Curie–Weiss temperatures (S + 1)/S times as large as these classical ones.", "For Cr, Mn, Fe and Ni, r²SCAN's couplings are about 1.2 to 2.2 times too strong (judging by Alaei et al., arXiv:2504.15764). Classical spins order too low, which partly hides that in the temperature.", "The remaining notes are on the crystal's structure and ground state.", "Without a U, the gap in r²SCAN+rVV10 of a compound with moments on an open d shell can be several times too narrow.", "r²SCAN+rVV10 can choose the wrong magnetic order, or give one to a crystal that really has none."], "caution": "Some of these results are doubtful; see the notes after them.", "structure": {"cell": {"a": 5.743, "c": 11.553}, "sites": [["Zn", "1a", 0, 0, 0], ["Mn", "1d", 0.5, 0.5, 0.5], ["In", "1b", 0, 0, 0.5], ["In", "1c", 0.5, 0.5, 0], ["In", "2g", 0, 0.5, 0.2475], ["Se", "4h", 0.2168, 0.2632, 0.8697], ["Se", "4h", 0.2327, 0.7219, 0.6345]], "relaxed_in": "r²SCAN+rVV10", "starting_structure": "a guess, made by putting other elements into a structure that a learned potential had relaxed, and scaling its cell"}, "values": {"neel_temperature_K": 18, "mean_field_temperature_K": 30, "curie_weiss_temperature_K": -38, "model_keeps_the_order": true, "magnon_bandwidth_meV": 3.6, "mean_spins_with_what_they_induce_μB": {"Mn": 5.0}, "chief_couplings": [{"pair": "Mn–Mn", "distance_Å": 5.74, "neighbours": 4, "spins": "half opposed", "J_meV": -0.5}, {"pair": "Mn–Mn", "distance_Å": 8.12, "neighbours": 4, "spins": "opposed", "J_meV": -1.88}, {"pair": "Mn–Mn", "distance_Å": 11.55, "neighbours": 2, "spins": "opposed", "J_meV": -0.17}]}, "ground_state": {"method": "r²SCAN+rVV10", "program": "dft", "energy_above_hull_meV_per_atom": 2, "magnetic_order": "antiferromagnetic"}, "notes_on_the_results": {"notes": ["They are fitted to E = −Σ J e·e over pairs of unit vectors, so a positive J favours parallel spins. There are 3 couplings, out to 11.6 Å, which take in those of longer bonds. The fit misses the energies by 0.11 meV per spin, where those energies span 8.9 meV per spin. So large a misfit could hide weak couplings that matter, so the results are rough.", "All of one atom's couplings add up to: Mn +7.88 meV. In such a sum each counts as positive where it favours this order. In the model, parallel spins lie 8.9 meV per spin above this order, with the structure held.", "In the model this order is stable against every small turn, so no spiral, canting or other order lies lower.", "The order's stiffness depends on distant couplings, which stand in for all longer ones, so the Monte Carlo's figure is rough.", "The magnons are from linear spin-wave theory without anisotropy, and long waves travel at 3.0 km/s in the fastest direction and 1.2 in the slowest. But the long waves depend too much on distant couplings for that to be given as a value."]}, "run_times": {"this_property": ["r²SCAN+rVV10 single point, 10 runs (28 atoms, spin-polarised): from 12 s (16 k-points) to 24 s (12 k-points) on 16 vCPUs (AMD EPYC), summing to 2.8 min.", "UppASD, classical Heisenberg Monte Carlo temperature scan with the model's ground state and spin waves (2 spins and 10 couplings per cell, supercells of some thousands of spins): 19 s on 16 vCPUs (AMD EPYC).", "Together these used 50 vCPU-minutes."]}}